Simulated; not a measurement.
{"formula": "TaRu3P2", "space_group": "Pmc2_1", "property": "Mössbauer parameters", "of": {"nucleus": "99Ru"}, "method": {"name": "r²SCAN", "program": "dft", "known_error": "In our tests its isomer shifts missed 11 measured ones by 0.06 mm/s on average, of a range of 1.9."}, "notes": ["The parameters are for atoms at rest. Velocities are for the γ ray of 89.4 keV. The coupling is eQVzz, for the excited level's tabulated quadrupole moment Q of +231 mb (Stone, IAEA, INDC(NDS)-0833, 2021). A site's number counts its element's sites in the structure's order.", "The isomer shift is against Ru metal, from the density at the nucleus by a straight line that is fitted to the measured shifts of 11 sites. Four of those are complex ions, which we calculated in salts of our own choice. We haven't compared this nucleus's calculated couplings with measured ones.", "Spin–orbit coupling is left out, which can move the gradients at and beside Ta. In our tests it moved some heavy elements' by next to nothing, and Bi's in Bi₂Se₃ by over half.", "Where the asymmetry is near 1, the signs and Vzz's axis say little."], "structure": {"cell": {"a": 3.784, "b": 6.887, "c": 6.255}, "sites": [["Ta", "2a", 0, 0.0911, 0], ["Ru", "2a", 0, 0.3181, 0.3809], ["Ru", "2b", 0.5, 0.182, 0.6722], ["Ru", "2b", 0.5, 0.4049, 0.0624], ["P", "2a", 0, 0.3794, 0.7486], ["P", "2b", 0.5, 0.1367, 0.296]], "relaxed_in": "r²SCAN", "starting_structure": "a guess, made by putting other elements into another crystal's structure, and relaxing or resizing it with learned potentials"}, "values": {"sites": {"Ru1": {"isomer_shift_mm_per_s": -0.33, "quadrupole_coupling_mm_per_s": -0.06, "Vzz_1e21_V_per_m2": -0.82, "asymmetry": 0.59, "Vzz_axis": "along a"}, "Ru2": {"isomer_shift_mm_per_s": -0.32, "quadrupole_coupling_mm_per_s": -0.25, "Vzz_1e21_V_per_m2": -3.21, "asymmetry": 0.75, "Vzz_axis": "at 30° to its shortest bond (to P)"}, "Ru3": {"isomer_shift_mm_per_s": -0.68, "quadrupole_coupling_mm_per_s": -0.43, "Vzz_1e21_V_per_m2": -5.53, "asymmetry": 0.84, "Vzz_axis": "at 15° to its shortest bond (to P)"}}, "mean_isomer_shift_mm_per_s": -0.44}, "ground_state": {"method": "r²SCAN", "program": "dft", "energy_above_hull_meV_per_atom": 13, "magnetic_order": "none"}, "notes_on_the_results": {"notes": ["By Löwdin's projections, Ru1's d orbitals hold 7.47 electrons, and dxy + dx²−y² − (dxz + dyz)/2 − dz² is −0.08, with z along the axis of Vzz; Ru2's d orbitals hold 7.46 electrons, and dxy + dx²−y² − (dxz + dyz)/2 − dz² is −0.04, with z along the axis of Vzz; Ru3's d orbitals hold 7.41 electrons, and dxy + dx²−y² − (dxz + dyz)/2 − dz² is −0.01, with z along the axis of Vzz. These counts move charge from anions to cations, so they compare only between sites with like neighbours, and to about 0.03 electron. A positive imbalance makes Vzz more positive, but uneven p orbitals, which aren't counted, often outweigh it."]}, "run_times": {"this_property": ["r²SCAN single point with electric field gradients (12 atoms, 1,176 k-points): 28 s on 16 vCPUs (AMD EPYC).", "r²SCAN single point with electric field gradients (12 atoms, 540 k-points): 42 s on 4 vCPUs (AMD EPYC).", "r²SCAN single point (12 atoms, 540 k-points): 31 s on 4 vCPUs (AMD EPYC).", "Together these used 12 vCPU-minutes."]}}